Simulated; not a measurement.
{"formula": "CsLaMgTe3", "space_group": "Cmcm", "property": "refractive index and optical absorption", "method": {"name": "r²SCAN+rVV10 by independent particles, moved to HSE06's gap, without excitons, local fields, phonons or spin–orbit coupling", "program": "dft", "known_error": "In our tests on 54 crystals with direct gaps over 1.2 eV, it missed the refractive index measured below the gap by 3% on average, while Abbe numbers were about a quarter too high, and absorption near the edge was often only half the measured."}, "notes": ["If p, d or f levels of Te form a band edge, spin–orbit coupling mixes them, which can shrink the spread between polarisations. r²SCAN+rVV10 misplaces the f levels of La, so the transitions from or to them are unreliable.", "The onsets share the error of HSE06's gap. In our tests on 150 semiconductors to which it gave 1 to 4 eV, HSE06 missed the measured gap by 0.3 eV on average, and was up to about 1 eV too narrow in ionic ones.", "Coordinates of k are in the reciprocal axes of the conventional cell.", "The remaining notes are on the crystal's structure and ground state.", "The gap in r²SCAN+rVV10 is typically 20 to 30% too narrow, by our tests.", "With spin–orbit coupling a gap in r²SCAN+rVV10 is usually too narrow, so it needn't be nearer the real one than the gap without."], "caution": "Some of these results are doubtful; see the notes after them.", "structure": {"cell": {"a": 4.676, "b": 16.559, "c": 12.324}, "sites": [["Cs", "4c", 0, 0.2568, 0.25], ["La", "4a", 0, 0, 0], ["Mg", "4c", 0, 0.5396, 0.25], ["Te", "4c", 0, 0.9402, 0.25], ["Te", "8f", 0, 0.3723, 0.5592]], "relaxed_in": "r²SCAN+rVV10", "starting_structure": "a calculated one from the Alexandria database"}, "values": {"refractive_index_at_long_wavelengths": 2.37, "electronic_permittivity": 5.63, "refractive_index_at_589_nm": 2.6, "refractive_index_at_589_nm_by_polarisation": {"along a": 2.68, "along b": 2.48, "along c": 2.63}, "birefringence_at_long_wavelengths": 0.117, "birefringence_at_589_nm": 0.194, "abbe_number": null, "onset_of_direct_absorption_at_1_per_μm_eV": 2.67, "onset_above_band_gap_eV": 0.16, "onset_of_direct_absorption_at_10_per_μm_eV": 3.08, "direct_absorption_at_589_nm_per_μm": 0, "efficiency_of_an_ideal_solar_cell_0.5_μm_thick_by_direct_absorption_percent": 8.6}, "ground_state": {"method": "r²SCAN+rVV10", "program": "dft", "energy_above_hull_meV_per_atom": 8, "magnetic_order": "none"}, "notes_on_the_results": {"notes": ["Every transition is moved up by 0.33 eV, which makes the least direct gap 2.65 eV, as in HSE06. The band gap in HSE06 is 2.51 eV, and without phonons nothing is absorbed between the two.", "The transition across r²SCAN+rVV10's least direct gap, at the zone-boundary point k = (0, 1, 0), is allowed: its Kane energy 2|p|²/m is 1.14 eV, as a mean over polarisations (3.4 along a, 0.00 along b and 0.00 along c).", "Some polarisation reaches 1 per μm at 2.65 eV, and at 2.92 eV all of them do, a spread of 0.27 eV. By axis, it is first reached at 2.65 eV along a, 2.92 eV along b and 2.80 eV along c.", "Up to 10 eV, the mean ε₂, smoothed by 0.1 eV, has peaks of 7.7 at 4.2 eV and 9.3 at 5.4 eV.", "The mean index rises by 0.2530 from 656 to 486 nm, for an Abbe number of 6.3, which doesn't count, since the crystal absorbs at or near those wavelengths.", "Sunlight (AM1.5G) offers 6.1 mA/cm² above the band gap of 2.51 eV, of which a film 500 nm thick on a mirror, with no reflection at its front, absorbs 4.3 by direct transitions. With only the radiative loss of a perfect absorber with that gap, a film's efficiency would be 8.6%.", "Spin–orbit coupling, which is left out, narrows the least direct gap by 0.26 eV, and may move the onsets by as much."]}, "run_times": {"this_property": ["HSE06 single point with band energies (12 atoms, 24 k-points, bands at 6 k-points): 34 s on 32 vCPUs (Intel Xeon).", "r²SCAN+rVV10 single point with independent-particle optics (12 atoms, 48 k-points, 24-point k-mesh for the optics, 182 bands, k·p interpolation between the k-points): 4.3 min on 4 vCPUs (Intel Xeon).", "r²SCAN+rVV10 single point with independent-particle optics (12 atoms, 48 k-points, 1 k-point for the optics, 51 empty bands): 85 s on 4 vCPUs (Intel Xeon).", "Together these used 41 vCPU-minutes."]}}